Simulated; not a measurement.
{"formula": "Ca2RhCu", "space_group": "P2_1/m", "property": "Bader charges", "method": {"name": "r²SCAN, with Bader's analysis of the density", "program": "our DFT code", "known_error": "In our tests on over 100 crystals, our DFT code's and VASP's mean charges of an element differed by 0.01 e in the median, and by about 0.3 e at most, in perchlorates, where our DFT code's match a calculation with all the electrons."}, "notes": ["A Bader charge is not an oxidation state: in a salt it's usually smaller, and in an alloy it also counts how the atoms share the space.", "Our own script averages the atoms' charges, and gives any maximum of the density on a bond between two like atoms of a non-metal or metalloid to those atoms.", "Electrons between the atoms, as in an electride, count as an atom's unless the density has a maximum there."], "structure": {"cell": {"a": 5.661, "b": 4.18, "c": 8.123, "beta": 108.93}, "sites": [["Ca", "2e", 0.2025, 0.25, 0.4249], ["Ca", "2e", 0.7208, 0.25, 0.9336], ["Rh", "2e", 0.1633, 0.25, 0.7778], ["Cu", "2e", 0.6536, 0.25, 0.2812]], "relaxed_in": "r²SCAN", "starting_structure": "a calculated one from the Alexandria database"}, "values": {"mean_charges_e": {"Ca": 1.3, "Rh": -1.7, "Cu": -0.9}, "mean_basin_volumes_Å3": {"Ca": 15.3, "Rh": 34.1, "Cu": 26.2}}, "ground_state": {"method": "r²SCAN", "program": "our DFT code", "energy_above_hull_meV_per_atom": 35, "magnetic_order": "none"}, "run_times": {"this_property": ["Our DFT code, r²SCAN single point with Bader charges (8 atoms, 490 k-points): 24 s on 16 vCPUs (Intel Xeon)."]}}